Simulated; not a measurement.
{"formula": "Ti6InSn", "space_group": "Amm2", "property": "magnetic ground state among collinear orders", "method": {"name": "r²SCAN", "program": "dft", "known_error": "On metals with no moment on V to Ni or in an f shell in our tests, it told rightly whether a magnet has a net moment or is an antiferromagnet in 4 of 7, gave moments to 7 of 18 that have no magnetic order, and made weak magnets' moments several times too large. Its competing phases and elements may have used any of our builds. Put on one zero, their energies agreed within 0.13 meV per atom in nine of ten, but about one magnetic run in fifty ended in another state."}, "notes": ["The moments are spins alone, and a site's is that within a sphere whose radius is about 0.4 of its atom's shortest bond.", "A label such as Ti3 counts that element's sites, in the structure's order.", "The values with spin–orbit coupling rest on a further run, with no atom moved and the spins started along c. All the others leave it out."], "caution": "Some of these results are doubtful; see the notes after them.", "values": {"magnetic_order": "antiferromagnetic", "kind_of_order_is_decided_in_this_method": true, "net_moment_μB_per_formula_unit": 0.0, "site_moments_μB": {"Ti3": [0.06, -0.06], "Ti1": [0.99, -0.99], "Ti4": [0.12, -0.12], "Ti2": [1.02, -1.02]}, "with_spin_orbit": {"sizes_of_spin_moments_μB": {"Ti": {"from": 0.09, "to": 1.01}}}, "without_it_on_the_same_k_points": {"sizes_of_spin_moments_μB": {"Ti": {"from": 0.09, "to": 1.01}}}, "list_of_orders": [{"order": "spins opposed in 2/3 of the Ti–Ti pairs at 2.92 Å, all at 4.13 Å and all at 4.16 Å (0.5 μB on Ti)", "energy_meV_per_magnetic_atom": -22}, {"order": "spins opposed in 2/3 of the Ti–Ti pairs at 2.92 Å, all at 4.13 Å and all at 4.16 Å", "energy_meV_per_magnetic_atom": -20}, {"order": "spins opposed in 2/3 of the Ti–Ti pairs at 2.92 Å, none at 4.13 Å and 2/3 at 4.16 Å", "energy_meV_per_magnetic_atom": -14.7}, {"order": "spins opposed in 1/3 of the Ti–Ti pairs at 2.92 Å, all at 4.13 Å and all at 4.16 Å", "energy_meV_per_magnetic_atom": -8.8}, {"order": "no moments", "energy_meV_per_magnetic_atom": 0}]}, "structure": {"cell": {"a": 4.752, "b": 6.121, "c": 9.967}, "sites": [["Ti", "2a", 0, 0, 0], ["Ti", "2b", 0.5, 0, 0.2843], ["Ti", "4d", 0, 0.2406, 0.7331], ["Ti", "4e", 0.5, 0.2417, 0.5541], ["In", "2a", 0, 0, 0.4751], ["Sn", "2b", 0.5, 0, 0.8107]], "relaxed_in": "r²SCAN", "starting_structure": "a calculated one from the Open Quantum Materials Database"}, "ground_state": {"method": "r²SCAN", "program": "dft", "energy_above_hull_meV_per_atom": 7}, "notes_on_the_results": {"notes": ["By their coarse meshes of k-points, the list's energies can be several meV off.", "The crystal's relaxation began in space group P-6m2 with 8 atoms in the primitive cell, and didn't keep that symmetry.", "Spins are parallel out to 3.70 Å, and opposed in all of the Ti1–Ti2 pairs at 4.43 Å and in none of the Ti1–Ti1 pairs at 4.75 Å. The spins form alternating (010) layers, 3.1 Å apart. In the usual hexagonal axes of the undistorted crystal, they are (110) layers. Only some starts reach its moments, and DFT often gives such a metal moments that the real one lacks, so this one's may not be real.", "This is the lowest state found from 16 collinear starts. The list's distances and energies, per magnetic atom, are from rougher runs with fewer k-points, on the structure relaxed from parallel spins. The order that ends lowest has none at 4.13 Å and all at 4.16 Å opposed. With the two compared states relaxed and with the full k-points, this state lies 40 meV per magnetic atom below the state without moments. The order that is lowest in the list ends 11.2 meV per magnetic atom above this one. The list leaves out further states, from −5.5 up. The atoms that count as magnetic here are 1/3 of the Ti."]}}